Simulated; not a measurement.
{"formula": "Ti4Zn2O", "space_group": "Fd-3m", "property": "Bader charges", "method": {"name": "r²SCAN, with Bader's analysis of the density", "program": "our DFT code", "known_error": "In our tests on over 100 crystals, our DFT code's and VASP's mean charges of an element differed by 0.01 e in the median, and by about 0.3 e at most, in perchlorates, where our DFT code's match a calculation with all the electrons."}, "notes": ["Sites are numbered by element in the order of the structure's list, and are given only where an element's atoms differ by 0.05 e or more.", "A Bader charge is not an oxidation state: in a salt it's usually smaller, and in an alloy it also counts how the atoms share the space.", "Our own script averages the atoms' charges, and gives any maximum of the density on a bond between two like atoms of a non-metal or metalloid to those atoms.", "Electrons between the atoms, as in an electride, count as an atom's unless the density has a maximum there."], "structure": {"origin_choice": 2, "cell": {"a": 11.547}, "sites": [["Ti", "16c", 0, 0, 0], ["Ti", "48f", 0.4414, 0.125, 0.125], ["Zn", "32e", 0.214, 0.214, 0.214], ["O", "16d", 0.5, 0.5, 0.5]], "relaxed_in": "r²SCAN", "starting_structure": "a calculated one from the Alexandria database"}, "values": {"mean_charges_e": {"Ti": 1.06, "Zn": -1.39, "O": -1.47}, "charges_of_unlike_sites_e": {"Ti1": 0.96, "Ti2": 1.09}, "mean_basin_volumes_Å3": {"Ti": 11.9, "Zn": 19.1, "O": 10.4}}, "ground_state": {"method": "r²SCAN", "program": "our DFT code", "energy_above_hull_meV_per_atom": 37, "magnetic_order": "none"}, "run_times": {"this_property": ["Our DFT code, r²SCAN single point with Bader charges (28 atoms, 6×6×6 k-mesh): 82 s on 4 vCPUs (AMD EPYC)."]}}